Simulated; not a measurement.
{"property": "adsorption energy", "adsorbate": "NMe3", "adsorbate_name": "trimethylamine", "adsorbate_formula": "C3H9N", "surface": "bare TiN(100)", "series": ["Adsorption of ammonia and the methylamines on bare TiN(100), changing the number of methyl groups", "Adsorption of NMe3 on the bare (100) faces of cubic nitrides and carbides, changing the compound", "Adsorption of NMe3 on the metals, nitrides and oxides that meet in selective deposition, changing the surface"], "definition": "The energy of the slab with one adsorbate, less those of the relaxed clean slab and the free adsorbate, so that a negative one means binding. It has no zero-point, thermal or spin–orbit term.", "method": "Plane-wave PAW DFT, with a dipole correction and Gaussian smearing of 0.2 eV, extrapolated to none. r²SCAN+rVV10 relaxed the slabs at a cutoff of 570 eV with a shifted 2×2 mesh, and their energies are single points with a Γ-centred 3×3 mesh. rev-vdW-DF2 and vdW-DF2 each relaxed the lowest structure and its references again, with no search of its own (so a looser form may be lower in it) and with the slab scaled to its own lattice, at 510 eV (570 for vdW-DF2). The free adsorbate is in a box, at Γ with 0.01 eV of smearing, relaxed from a conformer that the learned potential OrbMol chose. The DFT code's cutoffs are the middle of a smooth edge, and its single points have its search for lower electronic states. The slab's runs have no spin.", "slab": "The slab was cut from the bulk crystal, with 4 atomic layers. The lowest 2 are held at the bulk's places. Its cell has 52 Ti and 52 N, and one adsorbate on one side, which is 0.86 per nm².", "search": "The learned potential PET-MAD with D3 and another learned potential proposed poses from 240 starts and 48 further moves. DFT took a few steps in 5 trials, and went on to relax 2. The search was for the whole molecule, and didn't look for its reactions, whose products may lie much lower. Starts were put in contact, so a barrier may lie between the gas and a structure here.", "known_errors": "Against 5 measured energies of small molecules on RuO₂, IrO₂ and TiN, r²SCAN+rVV10 failed our check. It missed them by 0.47 eV on average (41% of their mean), mostly binding too strongly. The other methods' errors in the energies were 31% in rev-vdW-DF2, 17% in vdW-DF2 and 36% in RPBE. Against the RPA on its own structures, on Cu, Ru, Mo and TiN, r²SCAN+rVV10 bound molecules more strongly by 0.42 eV on average (44%, in 38 cases), and atoms and radicals by 0.45 eV (12%, in 17). rev-vdW-DF2 did so by 21% and 13%. In 70 random cases, two searches that were at least as thorough as this one differed by over 0.05 eV in five (by up to 1.2 eV, or about 50%), and in a sixth only one of them found a minimum with the molecule whole. So a lower structure is missed in a few per cent or more. In 25 cases, 1.3 to 2 times the area moved the energy by 0.02 eV on average (1%), and 0.19 at most. On ten metallic faces two more held layers moved CO's and O's energies by 0.06 eV on average (2%), and by 0.13 at most. ", "adsorption_energy_eV": {"r²SCAN+rVV10": -1.12, "rev-vdW-DF2": -0.97, "vdW-DF2": -0.86}, "agreement": "The 3 functionals agree on the sign. They span 0.26 eV, or 23% of r²SCAN+rVV10's value.", "log10_of_the_desorption_rate_per_s": {"about": "Only an estimate, which takes the binding energy for the barrier. Its prefactor of 1e16 per second is assumed, and could be off by two or three powers of ten. Each 0.1 eV of error in the energy is about another, and r²SCAN+rVV10 mostly binds too strongly, so the true rate is probably higher, and may lie outside the range. A reaction may come first.", "150 °C": {"r²SCAN+rVV10": 3, "range_over_the_functionals": [3, 6]}, "300 °C": {"r²SCAN+rVV10": 6, "range_over_the_functionals": [6, 8]}}, "in_r²SCAN+rVV10": {"geometry": {"about": "A bond here is a distance within 0.4 Å of the sum of two covalent radii, or 0.3 Å with H.", "binding": "Its N is bonded to 1 Ti of the surface.", "bonds_to_the_surface": {"adsorbate N (which had bonds to 3 C) to surface Ti (which had 5 N among its neighbours)": {"ang": [2.45], "bond_index_ICOBI": [0.24]}}, "height_of_its_lowest_N_over_the_outermost_N_and_Ti_ang": 2.47, "its_most_changed_bonds_free_and_adsorbed_ang": {"C–N": [[1.449, 1.469], [1.449, 1.469], [1.45, 1.468]]}, "angles_free_and_adsorbed_deg": {"at its bonded N": [[110.8, 110.8, 110.8], [108.1, 108.5, 108.5]]}, "largest_move_in_the_slab_but_for_H_ang": {"Ti": 0.1}, "shortest_distance_to_its_periodic_images_ang": 6.73}, "parts_of_the_energy_eV": {"straining_the_slab": 0.09, "straining_the_adsorbate": 0.03, "joining_the_two_in_those_shapes": -1.24}, "rVV10's_term_within_the_whole_eV": -0.41, "bader_charges_e": {"net_on_the_adsorbate's_atoms": -0.02, "at_its_closest_bonds_before_and_after": {"adsorbate N (which had bonds to 3 C)": [-1.03, -1.05], "surface Ti (which had 5 N among its neighbours)": [1.84, 1.89]}}, "dipole_of_the_free_adsorbate_debye": 0.49, "work_function_clean_and_covered_eV": [2.78, 2.21], "d_band_centre_of_the_clean_site_from_the_fermi_level_eV": {"Ti": 0.83}, "other_relaxed_structures": [{"binding": "Its H is near enough to the surface's Ti for a long or partial bond.", "closest_bonds": ["adsorbate H (which had bonds to 1 C) to surface Ti (which had 5 N among its neighbours), 2.36 Å"], "energy_from_the_same_zero_eV": -0.5}], "structure": {"about": "In Å, from the slab's nearest atom, with z along the outward normal.", "cell_ang": [[10.77, 0.0, 0.0], [0.0, 10.77, 0.0], [0.0, 0.0, 27.0]], "adsorbate": ["C 0.64 1.34 2.91", "N 0.17 0.03 2.45", "C 1.12 -0.99 2.91", "C -1.14 -0.24 3.06", "H 1.63 1.53 2.49", "H -0.05 2.12 2.59", "H 0.72 1.36 4.01", "H 0.79 -1.97 2.58", "H 1.20 -0.98 4.01", "H 2.11 -0.78 2.49", "H -1.86 0.52 2.74", "H -1.07 -0.22 4.16", "H -1.50 -1.21 2.73"], "nearest_atoms_of_the_slab": ["Ti 0.00 0.00 0.00", "N 0.41 -2.08 0.04", "N -0.43 2.08 0.04", "N 2.07 0.42 0.04", "Ti 2.48 -1.66 -0.11", "Ti 1.65 2.49 -0.11", "N -2.09 -0.42 0.04", "Ti -1.67 -2.49 -0.11", "Ti -2.50 1.66 -0.11", "Ti 0.82 -4.15 -0.11", "Ti -0.84 4.14 -0.11", "N 4.55 -1.24 0.05", "N 3.72 2.90 0.05", "Ti 4.14 0.83 -0.11", "N 2.89 -3.73 0.05", "N 1.23 4.55 0.05", "N -3.74 -2.90 0.05", "N -4.56 1.24 0.05", "Ti -4.15 -0.83 -0.11"]}}, "as_the_other_functionals_relaxed_it": {"rev-vdW-DF2": {"lattice_longer_by_percent": 0.1, "bond_from_its_N_to_Ti_ang": 2.48}, "vdW-DF2": {"lattice_longer_by_percent": 2.5, "bond_from_its_N_to_Ti_ang": 2.58}}, "orbital_levels_from_the_vacuum_eV": {"about": "An empty level within 1.2 eV of the vacuum is left out.", "r²SCAN+rVV10": {"free_adsorbate": {"highest_filled": -5.11}}}, "runs_below": "They are those on the slab with its adsorbate, and any that ran out of memory. The references' had like inputs, and are left out with their warnings. The first steps were stopped after six on purpose, which the DFT code can call a failure.", "run_times": ["relaxations with a learned potential, and not DFT (117 atoms): 20 s on one shared H100.", "search for poses with the learned potential PET-MAD-S 1.6.0 and D3 (117 atoms): 997 s on 16 vCPUs (AMD EPYC).", "r²SCAN+rVV10 first steps from several poses in the DFT code, 2 runs (117 atoms): 193 to 772 s each on 8 vCPUs (AMD EPYC).", "r²SCAN+rVV10 single point, 2 runs (117 atoms): 168 to 315 s each on 16 vCPUs (AMD EPYC).", "run in the DFT code that needed more memory: 362 s on 8 vCPUs (AMD EPYC).", "rev-vdW-DF2 relaxation (117 atoms): 447 s on 8 vCPUs (AMD EPYC).", "rev-vdW-DF2 single point (117 atoms): 62 s on 16 vCPUs (AMD EPYC).", "vdW-DF2 relaxation (117 atoms): 610 s on 8 vCPUs (Intel Xeon).", "vdW-DF2 single point (117 atoms): 105 s on 16 vCPUs (AMD EPYC)."]}